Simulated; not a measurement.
{"material": "A free film of monoclinic (P2₁/c) Hf0.5Zr0.5O2 with (111) faces, 2 layers of cations thick, at its crystal's own lattice, with 4 × (O replaced by 2 F) on each face of the cell", "series": ["A free film of monoclinic (P2₁/c) Hf0.5Zr0.5O2 with (111) faces, 2 layers of cations thick, at its crystal's own lattice, with both faces ended alike. What changes is the ending.", "A free film of monoclinic (P2₁/c) Hf0.5Zr0.5O2 with (111) faces, at its crystal's own lattice, with 4 × (O replaced by 2 F) on each face of the cell. What changes is the thickness.", "A free film of a compound in the phase monoclinic (P2₁/c) with (111) faces, 2 layers of cations thick, at its crystal's own lattice, with 4 × (O replaced by 2 F) on each face of the cell. What changes is the compound.", "A free film of Hf0.5Zr0.5O2 with faces that come from the fluorite cube's {111}, 2 layers of cations thick, at its crystal's own lattice, with 4 × (O replaced by 2 F) on each face of the cell. What changes is the phase and its face."], "method": "Plane-wave PAW DFT in VASP 6.6.1, with static nuclei and a 600 eV cutoff, on a neutral periodic film of Zr4Hf4F16O8 with 14 Å of vacuum and a dipole correction. It was cut from the crystal's r²SCAN+rVV10 structure (indexed on a cell of 5.107, 5.209 and 5.268 Å at 90.0°, 99.2° and 90.0°), with a face of 7.295 × 7.409 Å at 115.0°. Hf and Zr fill alternate planes, which cross the film. Energies are on a 1×2 k-mesh that is shifted off Γ. Levels are on a 2×2 one with Γ, which can miss a band's edge, and so are HSE06's energies, as differences from r²SCAN+rVV10's. One-shot HSE06 is HSE06's energy and levels on r²SCAN+rVV10's orbitals, without self-consistency. There is no vibrational energy, substrate or electrode. The learned potential PET-MAD, with an electrostatic term of ours, relaxed 1398 arrangements of a face on 1 cut of the crystal, with the inside held, and then 40 whole films. It also relaxed 5 starts made from the forms that like films take at another thickness or strain, in a smaller cell or in a like compound, or from its own with Hf and Zr exchanged. With steps from PET-MAD, r²SCAN+rVV10 relaxed 6 structures, and this is the lowest that keeps the phase. The others ended +0.00, +0.05, -0.10, -0.32 and -1.01 eV from it. No larger cell was searched, and no other phase unless this film or a like one fell into it. Every atom was free, with no symmetry. The other functionals' values are single points on that structure and on its crystal's. By our own marks, a film keeps its phase if at most a twentieth of its middle layers' bonds break, as few are new, and as vectors they lie within 0.42 Å of the crystal's on average. A bond that moves by over 1.2 Å counts as broken.", "known_errors": ["We have no measured energy for this sort of ending.", "The crystals' ionisation energies in HSE06, one-shot or self-consistent, against 9 from photoemission on oxides and GaN: 7% off on average (our mark is 10%), and 3 are too large in size; the changes between them are 71% off (mark 50%), and 24 of 27 go the right way. This missed our marks.", "A search with twice the effort, from another seed, found a lower form, by over 0.02 J/m², in 3 of 34 films with an ending or moved ions that keep their phase. The largest gain was 0.09 J/m², or 8% of their mean surface energy.", "The records give the forms so found, but a film with no such start may have missed as much.", "In PBEsol, Quantum ESPRESSO's energies for each area differ from VASP's by 1.1% on average, in 82 of our bare films.", "On average over the 306 of our bare Hf0.5Zr0.5O2 films that had both, one-shot HSE06 differs from self-consistent HSE06 by 0.2% in the energy for each area, +0.05 eV (+0.6%) in the ionisation energy and +0.13 eV (+2.4%) in the gap."], "doubts": ["Some of these results are doubtful; see the notes after them."], "thickness_at_the_crystal's_density_nm": 0.56, "r²SCAN+rVV10_phase": "Of the 28 bonds that its middle has as cut, it has broken 0, and it has made 0 new. As vectors they lie 0.19 Å from the crystal's. The coordination there is 6.3. So it keeps its phase. It is only metastable, as another film that was found lies 1.01 eV a cell (126 meV per cation) lower in r²SCAN+rVV10, at the same lattice. Of the 19 bonds that that one's middle has as cut, it has broken 1, and it has made 0 new. As vectors they lie 0.35 Å from the crystal's. The coordination there is 6.1. So it narrowly fails our marks, and is counted as having left its phase, though it may only be a distorted form of that.", "energies": {"about": "The film's energy over that of its crystal and the gases, for the area of its two faces, so it's their mean. The cell takes up 16 HF and gives off 8 H2O, as free molecules at 0 K.", "surface_energy_J_per_m2": {"r²SCAN+rVV10": -0.768, "r²SCAN": -0.875, "PBEsol": -0.666, "LDA": -0.827, "one-shot HSE06": -0.685, "HSE06": -0.691}, "the_compound's_usual_phase": "monoclinic (P2₁/c)", "the_film's_energy_over_that_phase's_crystal_and_the_gases_meV_per_cation": {"r²SCAN+rVV10": -587.0, "r²SCAN": -668.8, "PBEsol": -509.3, "LDA": -631.9, "one-shot HSE06": -523.8, "HSE06": -527.8}, "coverage": "8.17 × (O replaced by 2 F) per nm²", "energy_of_the_change_from_the_bare_film_eV": {"for": "each (O replaced by 2 F)", "r²SCAN+rVV10": -1.808, "r²SCAN": -1.725, "PBEsol": -1.512, "LDA": -1.819, "one-shot HSE06": -1.495, "HSE06": -1.497, "methods_agree_on_the_sign": "yes"}}, "r²SCAN+rVV10_stress": {"about": "The film's stress beyond its crystal's, as the mean of its two faces. It's positive where a face would shrink, and x is along the cell's first axis.", "surface_stress_N_per_m": {"xx": -1.63, "yy": 0.34, "xy": 0.83}}, "levels_eV": {"the_top's_vacuum_over_the_bottom's": {"r²SCAN+rVV10": 0.03, "r²SCAN": 0.03, "PBEsol": 0.04, "LDA": 0.03, "HSE06": 0.03}, "about_the_edges": "Against the vacuum beside each face. The film's own edges are its last filled and first empty levels, wherever in the film they lie. The crystal's edges are those of the bulk, placed by the mean potential at the middle layers' cations, so they leave out surface states and confinement.", "the_film's_own_edges": {"r²SCAN+rVV10": {"top": {"ionisation_energy": 10.27, "electron_affinity": 5.23}, "bottom": {"ionisation_energy": 10.23, "electron_affinity": 5.2}, "gap": 5.03}, "one-shot HSE06": {"top": {"ionisation_energy": 11.08, "electron_affinity": 4.67}, "bottom": {"ionisation_energy": 11.05, "electron_affinity": 4.64}, "gap": 6.41}, "HSE06": {"top": {"ionisation_energy": 11.2, "electron_affinity": 4.9}, "bottom": {"ionisation_energy": 11.18, "electron_affinity": 4.88}, "gap": 6.3}}, "the_crystal's_edges": {"r²SCAN+rVV10": {"top": {"ionisation_energy": 10.1, "electron_affinity": 5.83}, "bottom": {"ionisation_energy": 10.07, "electron_affinity": 5.8}, "gap": 4.27}, "one-shot HSE06": {"top": {"ionisation_energy": 10.83, "electron_affinity": 5.39}, "bottom": {"ionisation_energy": 10.8, "electron_affinity": 5.35}, "gap": 5.45}, "HSE06": {"top": {"ionisation_energy": 10.97, "electron_affinity": 5.63}, "bottom": {"ionisation_energy": 10.95, "electron_affinity": 5.6}, "gap": 5.35}}, "change_in_the_crystal's_ionisation_energy_from_the_bare_film_as_the_faces'_mean": {"r²SCAN+rVV10": 2.82, "one-shot HSE06": 2.81, "HSE06": 2.99, "methods_agree_on_the_sign": "yes"}}, "r²SCAN+rVV10_structure": {"about": "Coordinations are Hoppe's effective ones, with their weighted bond lengths. An anion's charge is Bader's, with its hydrogens'. A face's anions are those down to 1.2 Å under its outer layer of cations.", "space_group_within_0.05_A": "P1", "its_cut_leaves_two_like_faces": true, "the_crystal": {"coordination": 6.7, "bond_A": 2.134, "bader_charge_e": 2.66, "anions": ["4 O on 3 cations at 2.09 Å, -1.31 e", "4 O on 4 cations at 2.20 Å, -1.36 e"]}, "layers_of_cations_from_the_top": {"coordination": [6.3, 6.3], "bond_A": [2.082, 2.082], "bader_charge_e": [2.74, 2.74]}, "spacings_between_them_A": [2.836], "their_changes_from_the_crystal's_percent": [0.4], "each_face's_anions_and_any_foreign_ones_inside": {"top": ["4 F on 1 cation at 1.91 Å, -0.67 e", "2 F on 2 cations at 2.09 Å, -0.73 e", "2 F on 3 cations at 2.20 Å, -0.77 e", "1 O on 3 cations at 2.08 Å, -1.29 e", "2 O on 4 cations at 2.22 Å, -1.34 e"], "bottom": ["4 F on 1 cation at 1.91 Å, -0.67 e", "2 F on 2 cations at 2.10 Å, -0.74 e", "2 F on 3 cations at 2.20 Å, -0.77 e", "1 O on 3 cations at 2.08 Å, -1.29 e", "2 O on 4 cations at 2.22 Å, -1.34 e"]}, "cell_A": [[7.295, 0.0, 0.0], [-3.13, 6.715, 0.0], [0.0, 0.0, 20.7]], "fractional_positions": {"F": "0.9222 0.0099 0.6626; 0.3075 0.8288 0.6547; 0.8343 0.4672 0.6487; 0.4073 0.2310 0.6259; 0.5970 0.7023 0.6099; 0.1055 0.3421 0.6091; 0.6513 0.0782 0.5929; 0.0202 0.8087 0.5841; 0.6324 0.3150 0.4167; 0.9963 0.0331 0.4051; 0.5434 0.7732 0.3922; 0.0613 0.4173 0.3913; 0.2436 0.8791 0.3742; 0.8111 0.6520 0.3523; 0.3425 0.2845 0.3443; 0.7248 0.1099 0.3374", "Hf": "0.3517 0.9655 0.5745; 0.9083 0.0284 0.5716; 0.7140 0.6222 0.4384; 0.2466 0.6605 0.4359", "Zr": "0.4069 0.4607 0.5659; 0.9364 0.4961 0.5632; 0.7441 0.0916 0.4280; 0.2968 0.1530 0.4251", "O": "0.2676 0.6590 0.5392; 0.6600 0.4559 0.5301; 0.2039 0.1257 0.5271; 0.9067 0.2540 0.5067; 0.7465 0.8638 0.4941; 0.4437 0.9910 0.4735; 0.9896 0.6603 0.4702; 0.3861 0.4636 0.4612"}}, "notes_on_the_results": {"doubts": ["Any faces with which it leaves its phase are passed over, so its faces needn't be those that it has at other thicknesses.", "No barrier towards the lower film was calculated, so this one may only rest on a shoulder on the way there."]}, "run_times": ["a crystal's r²SCAN+rVV10 relaxation in VASP, with steps from PET-MAD, 5 runs (12 to 24 atoms): 246 to 776 s each on 16 vCPUs (AMD EPYC, Intel Xeon).", "a search of the faces with the learned potential PET-MAD, 5 runs (24 to 32 atoms): 160 to 454 s each on 16 vCPUs (AMD EPYC, Intel Xeon).", "a film's r²SCAN+rVV10 relaxation in VASP, with steps from PET-MAD, 7 runs (24 to 32 atoms): 173 to 749 s each on 16 vCPUs (AMD EPYC, Intel Xeon).", "relaxations with the learned potential PET-MAD, 3 runs (32 atoms): 24 to 42 s each on 8 vCPUs (AMD EPYC).", "a film's single points in VASP, in r²SCAN+rVV10, r²SCAN, PBEsol and the LDA, with Bader's charges by critic2, 2 runs (24 to 32 atoms): 290 to 619 s each on 16 vCPUs (AMD EPYC).", "a film's one-shot HSE06 single point in VASP, after one in r²SCAN+rVV10, 2 runs (24 to 32 atoms): 349 to 459 s each on 16 vCPUs (AMD EPYC).", "a film's HSE06 single point in VASP, after one in r²SCAN+rVV10 (32 atoms): 1,861 s on 32 vCPUs (AMD EPYC).", "a crystal's single points in VASP, in r²SCAN+rVV10, r²SCAN, PBEsol and the LDA, with Bader's charges by critic2 (12 atoms): 268 s on 8 vCPUs (AMD EPYC).", "a crystal's one-shot HSE06 single point in VASP, after one in r²SCAN+rVV10, 2 runs (12 atoms): 210 to 264 s each on 8 vCPUs (AMD EPYC).", "a crystal's HSE06 single point in VASP, after one in r²SCAN+rVV10, 2 runs (12 atoms): 929 to 1,086 s each on 32 vCPUs (AMD EPYC).", "a crystal's single points in VASP, in r²SCAN+rVV10, r²SCAN, PBEsol and the LDA, with Bader's charges by critic2 (12 atoms): 322 s on 16 vCPUs (AMD EPYC).", "a film's HSE06 single point in VASP, after one in r²SCAN+rVV10 (24 atoms): 1,485 s on 16 vCPUs (AMD EPYC).", "a molecule's r²SCAN+rVV10 relaxation in VASP, and its single points in the other functionals, 2 runs (2 to 3 atoms): 457 to 496 s each on 16 vCPUs (AMD EPYC)."]}